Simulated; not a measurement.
{"material": "amorphous Hf₆₃Zr₂₂Ti₁₅ oxide", "family": "amorphous high-κ oxides", "design": {"base": "Hf", "second": "Zr", "second_percent": 22, "third": "Ti", "third_percent": 15, "fourth": null, "fourth_percent": 0, "nitrogen": 0}, "nominal_atomic_percent": {"Hf": 21.0, "O": 66.67, "Ti": 5.0, "Zr": 7.33}, "method": "One cell of this glass, which learned potentials quenched from the melt and DFT then relaxed. One cell's values scatter about the glass's. Springs kept the hot anions from pairing. So fast a quench leaves more disorder than a real glass has, and the composition may really crystallise or unmix. VASP then calculated the cells in r²SCAN+rVV10 at one k-point, without spin. A cell counts as relaxed if no force is over 0.15 eV/Å. A learned potential proposes how the ions follow a strain or a field, and directions in which it slides are pinned. That can leave one cell's modulus a fifth too high. The moduli are Voigt's averages, an upper bound. Neighbours are counted within 1.32 times the cation's usual distance to its three nearest anions, and their means are over the cations. The mean bond length averages each kind of bond's median. The formation energy is from the elements' crystals and molecules, whose runs had their own cutoff and k-meshes, with no correction. The electrons' responses are plain r²SCAN's. The spectrum is of independent electrons on a finer mesh, with the empty bands raised by HSE06's shift. Tauc's line is fitted where α is 30,000 to 200,000 per cm, and no gap is given where it ends well below the cells' lowest transitions. The index is at 633 nm, from ε∞ in a finite field, with that spectrum's dispersion.", "check_against_measurements": {"summary": "Against measurements on dense films and bulk glasses of oxides and oxynitrides, this method's mean error, and its root-mean-square error in a change, were: density 1% low and 5% (45 cases); Young's modulus 18% low and 21% (29 cases); index 1% high and 3% (34 cases); dielectric constant κ 3% low and 37% (76 cases); Tauc gap 13% low and 23% (31 cases, and 1 with no value). Over amorphous materials of all sorts, they were 1% high and 2% for 50 bond lengths, and 1% high and 13% for 53 coordination numbers. No formation energy or thermal conductivity was compared.", "properties": {"density": {"bar": "met", "least_change_taken_as_resolved": "12%"}, "Young's modulus": {"bar": "missed, with an error in a change of 21% (23% among films), against a bar of 11% and 64% for predicting no change", "least_change_taken_as_resolved": "26%"}, "refractive index": {"bar": "missed, with an error in a change of 4.1% among films, against a bar of 3.5% and 19% for predicting no change", "least_change_taken_as_resolved": "7%"}, "dielectric constant κ": {"bar": "missed, with an error in a change of 37% (45% among films), against a bar of 15% and 90% for predicting no change", "least_change_taken_as_resolved": "57%"}, "Tauc gap": {"bar": "missed, with an error in a change of 23%, against a bar of 9% and 39% for predicting no change", "least_change_taken_as_resolved": "26%"}, "mean bond length": {"bar": "missed, with an error in a change of 2.7% among films, against a bar of 2% and 22% for predicting no change", "least_change_taken_as_resolved": "4%"}, "mean coordination number": {"bar": "missed, with an error in a change of 13% (15% among films), against a bar of 10% and 69% for predicting no change", "least_change_taken_as_resolved": "17%"}}}, "atoms_in_the_cell": {"Hf": 21, "O": 66, "Ti": 5, "Zr": 7}, "density_g_per_cm3": 7.749, "youngs_modulus_gpa": 137.772, "mean_coordination": 6.212, "mean_bond_length_angstrom": 2.085, "formation_energy_ev_per_atom": -3.645, "static_dielectric_constant": 18.565, "refractive_index": 2.142, "tauc_gap_ev": 4.384, "bulk_modulus_gpa": 113.019, "shear_modulus_gpa": 53.119, "electronic_dielectric_constant": 4.431, "hse06_gap_between_levels_at_gamma_ev": 4.248, "failures": [], "structure_from_the_learned_potential": {"cubic_cell_side_angstrom": 10.704, "positions_angstrom": {"Hf": [[2.606, 4.132, 4.623], [0.465, 5.715, 6.892], [10.32, 3.605, 2.021], [7.726, 4.665, 7.118], [3.205, 8.943, 2.957], [4.171, 1.207, 4.402], [8.752, 0.673, 1.158], [6.422, 7.238, 8.242], [8.161, 1.549, 8.153], [6.175, 8.549, 3.413], [0.748, 6.493, 3.154], [1.677, 3.951, 9.744], [0.587, 9.032, 0.269], [3.108, 2.042, 7.587], [6.214, 8.849, 0.24], [8.621, 7.512, 5.557], [6.379, 4.411, 10.222], [3.034, 7.225, 5.816], [8.226, 6.084, 2.403], [6.233, 10.141, 6.706], [0.405, 0.66, 8.872]], "O": [[10.193, 7.334, 10.199], [9.241, 5.597, 6.026], [0.951, 3.829, 5.991], [9.734, 9.659, 1.295], [7.98, 0.622, 3.193], [6.718, 0.221, 8.433], [10.148, 5.889, 1.571], [6.866, 0.057, 0.6], [2.89, 2.457, 3.253], [7.159, 6.819, 4.033], [3.987, 5.398, 5.73], [10.537, 9.405, 9.048], [2.411, 0.19, 8.482], [10.424, 3.866, 0.051], [2.234, 7.231, 2.009], [3.626, 2.733, 5.715], [1.043, 2.449, 8.337], [4.569, 0.445, 6.29], [9.95, 9.644, 5.041], [8.434, 2.65, 1.694], [5.87, 2.733, 0.487], [2.386, 2.976, 0.718], [3.12, 3.82, 8.422], [8.519, 6.151, 8.596], [5.053, 7.427, 9.812], [6.83, 6.455, 6.357], [9.627, 1.902, 4.741], [0.976, 0.4, 0.026], [9.134, 3.158, 7.093], [0.077, 1.658, 2.162], [7.289, 7.981, 1.8], [7.922, 5.382, 0.378], [6.595, 4.674, 2.742], [1.139, 4.49, 3.09], [1.452, 1.15, 6.132], [9.216, 1.137, 9.844], [6.831, 3.957, 5.382], [4.888, 10.11, 3.6], [10.248, 7.635, 6.992], [7.368, 3.274, 8.817], [4.673, 5.02, 0.53], [7.579, 8.275, 9.65], [1.823, 8.262, 4.298], [2.485, 9.093, 6.624], [2.004, 9.724, 1.629], [2.161, 6.641, 7.461], [4.709, 9.955, 9.988], [7.272, 9.302, 4.949], [4.533, 1.743, 8.999], [2.021, 5.682, 10.561], [7.911, 8.596, 7.275], [9.839, 0.718, 7.244], [4.721, 8.268, 1.674], [1.569, 6.005, 5.008], [4.599, 7.555, 4.288], [9.02, 4.414, 3.391], [9.645, 7.189, 3.738], [4.04, 4.779, 3.28], [5.024, 8.478, 7.324], [2.384, 8.282, 10.031], [4.039, 1.122, 1.211], [5.54, 2.291, 3.371], [2.437, 0.052, 3.858], [0.14, 5.064, 8.712], [6.021, 5.284, 8.44], [7.457, 0.981, 6.059]], "Ti": [[5.196, 1.033, 10.463], [10.586, 2.336, 6.259], [8.66, 0.258, 4.821], [9.695, 5.569, 10.193], [9.308, 8.062, 8.581]], "Zr": [[5.643, 5.438, 4.547], [3.493, 6.753, 0.388], [4.317, 3.315, 1.803], [3.39, 9.167, 8.598], [1.217, 10.014, 5.389], [7.534, 2.936, 3.517], [1.96, 1.111, 1.732]]}}, "structure_relaxed_by_dft": {"cubic_cell_side_angstrom": 10.679, "positions_angstrom": {"Hf": [[2.579, 4.147, 4.623], [0.501, 5.773, 6.879], [10.224, 3.641, 2.007], [7.757, 4.619, 7.027], [3.146, 8.938, 2.955], [4.136, 1.212, 4.343], [8.771, 0.71, 1.188], [6.383, 7.14, 8.206], [8.33, 1.506, 8.178], [6.128, 8.544, 3.376], [0.702, 6.484, 3.156], [1.447, 3.829, 9.694], [0.554, 9.06, 0.264], [3.572, 1.869, 7.543], [6.162, 8.819, 0.229], [8.61, 7.526, 5.501], [6.387, 4.251, 10.137], [3.016, 7.325, 5.814], [8.138, 6.089, 2.377], [6.358, 10.086, 6.68], [0.712, 0.54, 8.634]], "O": [[10.094, 7.359, 10.192], [9.256, 5.599, 6.008], [0.987, 3.841, 6.035], [9.738, 9.657, 1.386], [8.112, 0.859, 3.318], [6.839, 0.22, 8.386], [10.071, 5.852, 1.566], [6.797, 0.026, 0.749], [2.827, 2.474, 3.227], [7.101, 6.832, 4.018], [3.928, 5.437, 5.724], [10.509, 9.413, 9.033], [2.784, 0.276, 8.649], [10.254, 3.896, 0.03], [2.191, 7.209, 2.01], [3.64, 2.728, 5.656], [0.285, 2.464, 8.455], [4.707, 0.487, 6.23], [9.865, 9.372, 5.071], [8.361, 2.718, 1.619], [5.905, 2.711, 0.648], [2.264, 3.012, 0.722], [2.772, 3.457, 8.306], [8.427, 6.17, 8.538], [4.918, 7.46, 9.697], [6.804, 6.401, 6.322], [10.423, 1.249, 4.859], [1.027, 0.427, 10.6], [9.022, 3.003, 6.683], [10.663, 1.67, 2.063], [7.255, 7.95, 1.779], [7.808, 5.396, 0.343], [6.508, 4.743, 2.707], [1.072, 4.492, 3.126], [1.632, 1.097, 6.652], [9.096, 1.005, 9.932], [6.744, 3.945, 5.325], [4.836, 10.114, 3.512], [10.207, 7.625, 7.025], [7.644, 3.339, 8.778], [4.659, 4.978, 0.436], [7.496, 8.259, 9.595], [1.768, 8.331, 4.344], [2.392, 9.169, 6.699], [1.941, 9.748, 1.656], [2.204, 6.691, 7.486], [4.794, 9.994, 9.908], [7.262, 9.296, 4.871], [4.964, 2.03, 9.016], [2.001, 5.574, 10.437], [7.854, 8.561, 7.228], [9.877, 0.509, 7.213], [4.672, 8.234, 1.652], [1.557, 6.049, 5.009], [4.53, 7.591, 4.28], [8.94, 4.372, 3.421], [9.568, 7.141, 3.695], [3.981, 4.808, 3.255], [5.021, 8.444, 7.226], [2.355, 8.281, 10.055], [3.962, 1.168, 1.133], [5.441, 2.313, 3.304], [2.391, 0.104, 3.922], [0.072, 5.114, 8.667], [5.978, 5.185, 8.397], [7.573, 0.938, 6.024]], "Ti": [[5.264, 1.047, 10.522], [0.028, 2.339, 6.434], [8.815, 0.238, 4.87], [9.575, 5.593, 10.144], [9.252, 8.093, 8.555]], "Zr": [[5.587, 5.469, 4.56], [3.418, 6.681, 0.358], [4.229, 3.359, 1.762], [3.459, 9.039, 8.604], [1.093, 10.136, 5.4], [7.387, 2.975, 3.413], [1.891, 1.145, 1.699]]}}, "run_times": ["melt and quench on the learned potential PET-MAD-S 1.6 (with VASP's single points, to correct its pressure), 6 runs (99 to 102 atoms): 5,166 to 8,973 s each on 4 vCPUs (AMD EPYC, Intel Xeon).", "r²SCAN+rVV10 relaxation in VASP, 6 runs (99 to 102 atoms): 295 to 9,834 s each on 16 vCPUs (AMD EPYC, Intel Xeon).", "r²SCAN response to a field in VASP, 4 runs (99 to 102 atoms): 966 to 1,153 s each on 16 vCPUs (Intel Xeon).", "r²SCAN+rVV10 force constants in VASP, 4 runs (99 to 102 atoms): 782 to 1,174 s each on 16 vCPUs (AMD EPYC, Intel Xeon).", "r²SCAN+rVV10 elastic constants in VASP, 6 runs (99 to 102 atoms): 1,197 to 2,695 s each on 16 vCPUs (AMD EPYC, Intel Xeon).", "HSE06 levels in VASP, 4 runs (99 to 102 atoms): 181 to 387 s each on 16 vCPUs (AMD EPYC, Intel Xeon).", "r²SCAN optical spectrum in VASP, 4 runs (99 to 102 atoms): 573 to 1,165 s each on 16 vCPUs (AMD EPYC, Intel Xeon)."]}